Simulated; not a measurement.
{"formula": "Ba2BiScO5", "space_group": "Cmc2_1", "property": "large polarons", "method": {"name": "r²SCAN, by Fröhlich's model and Feynman's solution of it, from the band masses, the Born charges and the vibrations at Γ", "program": "dft", "known_error": "In our tests on six simple semiconductors and halides, the electrons' coupling lay within 20% of the value that follows from measurements in five (listed by Devreese, arXiv:cond-mat/0004497) and was half of it in CuCl (whose measured phonon we took from memory), and holes, edges of d or f bands and compounds of Pb, Bi or Po weren't tested."}, "notes": ["The values leave out spin–orbit coupling.", "The remaining notes are on the crystal's structure and ground state.", "With spin–orbit coupling a gap in r²SCAN is usually too narrow, so it needn't be nearer the real one than the gap without."], "caution": "Some of these results are doubtful; see the notes after them.", "structure": {"cell": {"a": 3.636, "b": 15.029, "c": 11.19}, "sites": [["Ba", "4a", 0, 0.1057, 0], ["Ba", "4a", 0, 0.1351, 0.3874], ["Bi", "4a", 0, 0.2118, 0.6801], ["Sc", "4a", 0, 0.4712, 0.2291], ["O", "4a", 0, 0.0655, 0.6557], ["O", "4a", 0, 0.286, 0.0397], ["O", "4a", 0, 0.3293, 0.3048], ["O", "4a", 0, 0.3995, 0.6796], ["O", "4a", 0, 0.4932, 0.8986]], "relaxed_in": "r²SCAN", "starting_structure": "a calculated one from the Alexandria database"}, "values": {"electron_frohlich_coupling": null, "electron_polaron_binding_meV": null, "electron_polaron_mass_m_e": null, "hole_frohlich_coupling": null, "hole_polaron_binding_meV": null, "hole_polaron_mass_m_e": null, "mean_longitudinal_polar_phonon_meV": null}, "ground_state": {"method": "r²SCAN", "program": "dft", "energy_above_hull_meV_per_atom": 99, "magnetic_order": "none"}, "notes_on_the_results": {"notes": ["A vibration at Γ is imaginary, at 125i cm⁻¹, so the crystal would distort. That vibration's kinetic energy is 62% O and 33% Bi. The model can't be solved with that vibration. ε∞, which doesn't depend on the vibrations, is 4.68.", "The remaining notes are on the crystal's structure and ground state.", "Without spin–orbit coupling, a wide gap in r²SCAN of an oxide of Bi is typically within about 10% of the measured edge of absorption."]}, "run_times": {"this_property": ["r²SCAN DFPT Γ-point phonons, permittivity and Born charges with their ground state (18 atoms, 81 k-points, further k-points of its own for the field's response): 2.5 min on 16 vCPUs (Intel Xeon).", "r²SCAN single point with band energies, 2 runs (18 atoms, 40 k-points): 24 s (bands at 56 k-points) and 36 s (bands at 91 k-points) on 16 vCPUs (Intel Xeon).", "Together these used 56 vCPU-minutes."]}}